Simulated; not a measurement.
{"formula": "Ag2ZnSiS4", "space_group": "Pc", "property": "point defect", "of": {"defect": "Fe on Zn's site"}, "method": {"name": "DD-RSH-CAM supercell at one k-point, with the atoms held where r²SCAN left them after a search in PBEsol, and corrected for its size", "program": "VASP 6.6.1, with our DFT code for the band gap and the permittivities, and pydefect 0.10.1 for the correction", "known_error": "Only four levels of V to Ni in semiconductors were checked, which were 0.5 eV from measured ones on average and up to 1.2."}, "notes": ["Charges from +4 to −2 were calculated, in a supercell of 64 atoms whose images lie 12.1 Å apart. There, at one mean-value k-point, away from Γ, VASP relaxed 32 defect structures with PBEsol, and then, with r²SCAN, the best at each charge that the defect held. A relaxation stops, often at its first step in the second functional, once it is predicted to gain under 4 meV more in the first or 8 meV in the second, and that gain is counted. One that runs out of steps may have up to 50 meV left. The size correction (after Kumagai and Oba) uses a static permittivity of 8.5 to 8.7 by axis.", "Where Fe has a partly filled d or f shell, its levels are less sure, since its structures and spins are r²SCAN's, and a hybrid too can misplace such a shell.", "An electron that might trap itself beside it wasn't sought. Only the nearest neighbours are listed, so longer bonds may be left out.", "The remaining notes are on the crystal's structure and ground state.", "r²SCAN puts Cu's and Ag's filled d levels too high, so such a compound's gap is typically 0.6 to 1.1 eV too narrow, and can close."], "structure": {"cell": {"a": 6.427, "b": 6.553, "c": 10.163, "beta": 128.8}, "sites": [["Ag", "2a", 0, 0.1536, 0], ["Ag", "2a", 0.234, 0.3205, 0.7475], ["Zn", "2a", 0.7418, 0.3142, 0.242], ["Si", "2a", 0.4979, 0.184, 0.4951], ["S", "2a", 0.1529, 0.1994, 0.4816], ["S", "2a", 0.4096, 0.3156, 0.2733], ["S", "2a", 0.6124, 0.1265, 0.0075], ["S", "2a", 0.8166, 0.3406, 0.7188]], "relaxed_in": "r²SCAN", "starting_structure": "a calculated one from the Materials Project"}, "values": {"host_band_gap_eV": 3.54, "stable_charges": [1, 0], "transition_levels": [{"charges": "+1/0", "above_valence_band_eV": 0.65, "below_conduction_band_eV": 2.89}]}, "ground_state": {"method": "r²SCAN", "program": "our DFT code", "energy_above_hull_meV_per_atom": 0, "magnetic_order": "none"}, "notes_on_the_results": {"notes": ["VASP then ran DD-RSH-CAM on three of the defect's structures and on the perfect cell, with the atoms held. Those are the states that were stable in r²SCAN or might become so, and the hybrid hasn't tested any other charge. The valence-band top is the perfect cell's highest level, moved by r²SCAN's step from its k-point to the true top, and the gap of 3.5 eV is DD-RSH-CAM's by our DFT code. DD-RSH-CAM's share of exact exchange falls from 100% at short range to 17% at long range, which is the inverse of the crystal's electronic permittivity, and is half way between at 0.4 Å.", "As the Fermi level rises through the gap, the defect's charge goes from +1 to 0. (+1/0) lies 0.65 eV above the valence-band top and 2.89 eV below the conduction-band bottom. No negative state was found to be stable in the gap.", "Counting from the valence-band top, the study from r²SCAN's energies, in HSE06's gap of 3.0 eV, has (+1/0) at 0.84 eV; (0/−1) at 2.58 eV. That puts (+1/0) 2.11 eV and (0/−1) 0.38 eV below HSE06's conduction-band bottom.", "At a charge of 0, with four unpaired electrons and 98% of the atoms' spin on one Fe, it has 4 S at 2.31 to 2.36 Å, where Zn had 4 S at 2.32 to 2.36 Å. At a charge of +1, with five unpaired electrons and 90% of the atoms' spin on one Fe, it has 4 S at 2.29 to 2.32 Å, where Zn had 4 S at 2.32 to 2.36 Å."]}, "run_times": {"this_property": ["Our DFT code, r²SCAN DFPT permittivity and Born charges with their ground state (16 atoms, 48 k-points, further k-points of its own for the field's response): 57 s on 16 vCPUs (AMD EPYC).", "Our DFT code, RPA@r²SCAN dielectric matrix at one q-point with its ground state (16 atoms, 2 k-points, 1,391 empty bands, 150 eV screening cutoff): 29 s on 16 vCPUs (AMD EPYC).", "Our DFT code, DD-RSH-CAM single point (16 atoms, 36 k-points): 2.4 min on 16 vCPUs (AMD EPYC).", "Our DFT code, DD-RSH-CAM's screened stand-in single point with band energies (16 atoms, 36 k-points, bands at 1 k-point): 2.5 min on 16 vCPUs (AMD EPYC).", "Our DFT code, r²SCAN single point (16 atoms, 36 k-points): 14 s on 4 vCPUs (AMD EPYC).", "Our DFT code, HSE06 single point with band energies (16 atoms, 36 k-points, bands at 1 k-point): 2.1 min on 16 vCPUs (AMD EPYC).", "Our DFT code, r²SCAN single point with band energies (16 atoms, 60 k-points, bands at 4 k-points): 22 s on 4 vCPUs (AMD EPYC).", "Our DFT code, r²SCAN DFPT Γ-point phonons, permittivity and Born charges with their ground state (16 atoms, 48 k-points, further k-points of its own for the field's response): 1.8 min on 16 vCPUs (AMD EPYC).", "pydefect, finite-size charge corrections, 38 runs: 1 to 3 s each on 4 vCPUs (AMD EPYC), summing to 81 s.", "Its runs, timed or not, include those on the perfect crystal, and the semilocal search for the defect's structures."]}}